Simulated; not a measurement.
{"formula": "(C8H6O4)(C4H4N2)", "space_group": "P-1", "property": "relaxed structure and formation energy", "method": {"name": "r²SCAN+rVV10", "program": "dft", "known_error": "On molecular and organic crystals with hydrogen in our tests, none with a Hubbard U, it put 14 formation energies 0.1 eV per atom below their measured enthalpies, and made volumes 5% too small, on average. Its competing phases and elements may have used any of our builds. Put on one zero, their energies agreed within 0.13 meV per atom in nine of ten, but about one magnetic run in fifty ended in another state."}, "notes": ["The hull is built from a list of measured and predicted phases of these elements, in the same method. Most of those were relaxed by a learned potential and then loosely by DFT, which in a few left the potential's cell as it was.", "The formation energy leaves out zero-point energy, which matters with so much hydrogen.", "The cohesive energy is relative to free atoms, and not to free molecules.", "An organic compound can lie far above the hull and still keep, since its bonds change only over high barriers.", "A label such as C1 counts that element's sites, in the structure's order.", "The formation energy is relative to graphite, H₂ molecules, O₂ molecules and N₂ molecules.", "In a crystal of molecules, the gap in r²SCAN+rVV10 was typically 35 to 45% narrower than by G₀W₀ in our tests."], "structure": {"cell": {"a": 3.663, "b": 6.224, "c": 11.241, "alpha": 84.39, "beta": 89.61, "gamma": 85.34}, "sites": [["C", "2i", 0.099, 0.2987, 0.474], ["C", "2i", 0.0523, 0.1413, 0.8987], ["C", "2i", 0.1216, 0.7816, 1.0025], ["C", "2i", 0.0952, 0.6634, 0.4226], ["C", "2i", 0.1734, 0.9225, 0.9004], ["C", "2i", 0.3574, 0.8448, 0.7926], ["H", "2i", 0.1857, 0.1368, 0.4519], ["H", "2i", 0.1, 0.2504, 0.8201], ["H", "2i", 0.2202, 0.6128, 1.0045], ["H", "2i", 0.1753, 0.7954, 0.3605], ["H", "2i", 0.4127, 0.4027, 0.2747], ["O", "2i", 0.4099, 0.9651, 0.7023], ["O", "2i", 0.4583, 0.6348, 0.8025], ["N", "2i", 0.193, 0.4618, 0.3971]], "relaxed_in": "r²SCAN+rVV10", "before_relaxation": {"source": "a measured one from the Crystallography Open Database", "space_group": "P-1", "cell": {"a": 3.811, "b": 6.444, "c": 11.503, "alpha": 82.46, "beta": 86.47, "gamma": 82.95}, "sites": [["C", "2i", 0.0542, 0.3044, 0.4716], ["C", "2i", 0.0895, 0.143, 0.9006], ["C", "2i", 0.098, 0.788, 0.9998], ["C", "2i", 0.1031, 0.6625, 0.4188], ["C", "2i", 0.1793, 0.9265, 0.9008], ["C", "2i", 0.3615, 0.8435, 0.7957], ["H", "2i", 0.1072, 0.1619, 0.457], ["H", "2i", 0.1449, 0.2374, 0.8333], ["H", "2i", 0.1591, 0.6405, 0.9999], ["H", "2i", 0.1906, 0.7737, 0.3669], ["H", "2i", 0.4291, 0.4271, 0.2616], ["O", "2i", 0.4288, 0.9589, 0.7064], ["O", "2i", 0.4507, 0.633, 0.803], ["N", "2i", 0.1819, 0.4604, 0.3964]]}}, "values": {"formation_energy_eV_per_atom": -0.303, "energy_above_hull_meV_per_atom": 216, "cohesive_energy_eV_per_atom": 5.19, "band_gap_eV": 3.02, "gap_is_direct": false, "least_direct_gap_eV": 3.08, "density_g_per_cm3": 1.61, "volume_Å3_per_atom": 9.08, "magnetic_order": "none", "dimensions_of_bonding": 0, "is_polar": false, "nearest_neighbours_Å": {"H–O": 1.02, "C–H": 1.08, "C–O": 1.22, "C–N": 1.33, "C–C": 1.38}, "neighbours": {"C1 and C4": "1 H at 1.08 Å, 1 N at 1.33 Å and 1 C at 1.39 Å (N–C–C 121°)", "C2 and C3": "1 H at 1.08 Å and 2 C at 1.38 to 1.40 Å (C–C–C 120°)", "C5": "3 C (2 at 1.40 and 1 at 1.49 Å)", "C6": "2 O at 1.22 and 1.32 Å (123° apart) and 1 C at 1.49 Å", "H1, H2, H3 and H4": "1 C at 1.08 Å", "H5": "1 O at 1.02 Å, facing 1 N at 1.65 Å (O–H···N 178°)", "O1": "1 C at 1.22 Å", "O2": "1 H at 1.02 Å and 1 C at 1.32 Å", "N": "2 C at 1.33 Å (118° apart)"}, "lowest_mixture_of_other_formulas": [{"formula": "(NH4)2CO3·H2O", "space_group": "Pnma", "share_of_atoms": 0.607, "formation_energy_eV_per_atom": -0.855, "structure_is_from": "OQMD"}, {"formula": "C", "share_of_atoms": 0.393}], "energy_above_that_mixture_meV_per_atom": 216}, "measured": ["Measured at 295 K: a = 3.811 Å, b = 6.444 Å, c = 11.503 Å, α = 82.46°, β = 86.47° and γ = 82.95° (Arhangelskis et al., CrystEngComm, 2012; COD 7208191). The relaxed volume is 8.4% smaller. In the measured cell, the relaxed fractional coordinates put every atom but H within 0.18 Å of its measured place, and every H within 0.33 Å. A measured place of H is often rough, above all where it was found with X-rays, which hardly see H and put it too near the atom that it is bonded to.", "Measured: volume 9.83 Å³/atom (293 K, diffraction).", "Measured: volume 9.91 Å³/atom (295 K, diffraction)."], "notes_on_the_results": {"notes": ["DFT reaches this structure both by itself and after a learned potential has taken the relaxation's first steps. No distortion of lower symmetry was looked for, except any that an order of spins or orbitals brings, so the crystal may be unstable against one.", "Its volume ends 8% smaller than in the measured structure from which it began. The calculation leaves out thermal and zero-point expansion.", "The strongest bonds, judged by their lengths, form separate C₈H₆O₄ and C₄H₄N₂ groups, and the shortest contact between those is H–N at 1.65 Å. Between atoms other than H it is O–N at 2.67 Å.", "Another structure of this formula, a measured one (COD 8000567) in space group P-1 too, made of separate C₆H₅O₂N molecules, lies 5 meV per atom below the crystal. That structure has a formation energy of −0.309 eV per atom and 9.1 Å³ per atom, and is listed with 28 atoms in its primitive cell. On its own mesh of k-points, that structure's gap is 3.5 eV in r²SCAN+rVV10.", "No moments survive from a start with parallel spins.", "The band gap is indirect, from the zone-boundary point k = (0, 0.5, 0.5) to Γ. The least direct gap lies at Γ. Here k is in the reciprocal axes of the conventional cell."]}, "run_times": {"relaxation_and_ground_state": ["The learned potential PET-MAD, first guess at the structure, which DFT may not use (28 atoms): 17 s on 4 vCPUs (Intel Xeon).", "r²SCAN+rVV10 single point, 2 runs (28 atoms, 36 k-points, spin-polarised): 11 to 14 s each on 16 vCPUs (Intel Xeon).", "r²SCAN+rVV10 relaxation, 5 runs (28 atoms): from 4 s (36 k-points, 2 steps) to 26 s (36 k-points, 16 steps) on 16 vCPUs, summing to 73 s.", "r²SCAN+rVV10 single point with band energies, 2 runs (28 atoms, 36 k-points): 5 s (bands at 143 k-points) and 9 s (bands at 44 k-points) on 16 vCPUs.", "Together these used 31 vCPU-minutes."]}}